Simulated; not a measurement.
{"material": "amorphous Ge₃₁As₁₄Se₅₅", "nominal_atomic_percent": {"As": 14.0, "Ge": 31.0, "Se": 55.0}, "how_its_cells_were_made": "A learned potential (a NEP) cooled 6 melts of about 100 atoms (starting temperature 1200 K) at 0.7 K/ps, under 0.3 GPa, and another, PET-MAD, annealed them. VASP, in r²SCAN+rVV10 without spin, then relaxed each glass's atoms and volume at 0 K. The melts were cooled under a load, which was chosen to bring six trial glasses near their measured densities. So fast a quench leaves more disorder than a real glass has, and the composition may really crystallise or unmix.", "cell": "Number 6 of 6. One cell's values scatter about the glass's.", "atoms_in_the_cell": {"As": 14, "Ge": 31, "Se": 55}, "structure": {"method": "A learned potential's quench, last relaxed in r²SCAN+rVV10 by our DFT code.", "cubic_cell_side_angstrom": 14.168, "positions_angstrom": {"As": [[6.56, 13.98, 3.79], [7.06, 0.69, 1.55], [2.81, 0.8, 2.89], [9.79, 6.32, 0.64], [4.4, 13.08, 2.92], [8.9, 4.03, 7.21], [12.72, 4.77, 12.98], [10.31, 4.4, 13.39], [6.1, 3.07, 1.31], [1.69, 6.87, 9.11], [0.2, 10.34, 4.34], [0.83, 0.13, 4.27], [11.41, 11.45, 0.34], [7.86, 6.73, 5.41]], "Ge": [[5.46, 1.12, 12.35], [12.9, 7.24, 13.34], [11.05, 5.21, 6.84], [1.39, 0.64, 7.91], [6.41, 2.17, 4.62], [10.61, 10.96, 5.02], [1.41, 12.19, 5.46], [7.19, 4.39, 12.01], [9.99, 12.69, 1.93], [11.46, 13.13, 11.34], [13.14, 0.97, 13.89], [12.55, 4.44, 4.89], [2.92, 8.9, 3.41], [5.59, 7.54, 11.97], [5.65, 6.37, 9.8], [2.55, 0.56, 0.42], [5.83, 8.27, 6.1], [0.28, 10.82, 12.55], [14.08, 4.03, 8.21], [7.5, 1.28, 8.03], [3.96, 7.16, 8.26], [8.33, 8.93, 9.95], [10.21, 11.13, 8.74], [1.97, 12.65, 11.4], [3.86, 12.06, 5.09], [1.66, 6.45, 0.94], [12.93, 4.34, 1.24], [1.96, 7.38, 11.52], [8.71, 9.6, 3.17], [4.55, 13.31, 8.95], [9.71, 2.29, 5.69]], "Se": [[0.96, 4.54, 2.17], [9.04, 2.68, 9.17], [7.88, 10.73, 8.48], [8.27, 10.61, 5.26], [3.7, 7.23, 1.94], [2.21, 1.37, 5.82], [3.03, 12.63, 13.68], [12.51, 2.03, 1.75], [4.79, 9.38, 7.99], [5.39, 12.76, 6.74], [4.98, 9.89, 4.23], [11.29, 5.66, 2.42], [1.4, 8.37, 5.13], [13.18, 11.7, 10.62], [5.77, 2.51, 6.89], [0.0, 8.11, 1.01], [3.24, 1.1, 9.31], [4.16, 2.55, 14.15], [13.66, 1.74, 8.78], [8.06, 11.22, 1.55], [7.66, 2.23, 12.8], [1.85, 4.52, 9.54], [13.94, 8.39, 11.45], [8.43, 3.22, 3.86], [0.5, 4.65, 6.06], [11.09, 9.4, 3.28], [0.9, 12.48, 7.76], [8.75, 0.18, 6.32], [10.75, 8.16, 13.6], [10.66, 9.37, 10.25], [6.08, 5.85, 13.6], [9.44, 0.79, 1.37], [7.63, 7.48, 3.09], [1.07, 1.77, 13.15], [9.87, 12.11, 12.78], [10.4, 13.46, 9.26], [4.3, 6.37, 6.04], [7.77, 6.87, 8.86], [12.0, 2.05, 5.37], [10.0, 7.41, 6.17], [3.61, 8.87, 12.34], [12.18, 5.25, 8.97], [3.94, 11.53, 10.34], [11.73, 1.26, 12.01], [6.09, 13.53, 14.06], [4.9, 3.51, 3.37], [9.3, 5.37, 11.43], [11.83, 10.67, 6.99], [1.95, 5.47, 12.94], [13.44, 12.81, 0.21], [5.63, 4.07, 10.25], [10.98, 13.1, 4.08], [7.26, 9.22, 12.05], [6.71, 14.0, 9.73], [1.7, 10.71, 2.45]]}}, "density": {"method": "The volume that VASP's r²SCAN+rVV10 gave after the learned potential's quench.", "known_error": "It was about 4% under the measured density in 32 chalcogenide glasses and films.", "g_per_cm3": 4.46}, "thermal_conductivity": {"method": "Calculated by the harmonic theory of Allen and Feldman, in r²SCAN+rVV10 without spin, by our plane-wave PAW DFT code. That relaxed the cell's atoms again at its volume, to 0.003 eV/Å, and found its force constants by perturbation theory, at 300 eV and Γ. They were interpolated to 4×4×4 wavevectors. The long-ranged forces of the Born charges are left out in this cell, where the filled and empty levels at that k-point, which may be a defect's, lie within 0.5 eV, and the levels there are smeared by 0.05 eV. A mode's diffusivity sums its couplings to the others by the heat flux, and we gave that sum's delta function a Gaussian's standard deviation of 0.42 meV, which is four spacings of the lower half of the modes. The modes have Bose–Einstein statistics, and the structure is frozen at every temperature. Anharmonicity, the long free paths of sound waves, any electrons' heat and a film's interfaces are left out.", "known_error": "It usually reads low, and it failed its check on changes. For about 35 chalcogenide glasses and films at room temperature, it gave a median of about 0.75 of the measured value, and 0.6 to 1.15 for eight in ten. Most bulk selenides read about 0.7, as did Ge₂Sb₂Te₅, the best-measured film, while one laboratory's films and two Te-rich glasses mostly read high. It followed the changes among bulk Ge–Ga–Se glasses, but among like tellurides it did worse than assuming none. Other temperatures are unchecked, and many such glasses soften or crystallise below 600 K.", "at_300_k_w_per_m_k": 0.164, "along_x_y_and_z_at_300_k_w_per_m_k": [0.168, 0.145, 0.18], "by_temperature_w_per_m_k": {"100 K": 0.147, "150 K": 0.157, "200 K": 0.161, "250 K": 0.163, "300 K": 0.164, "400 K": 0.165, "500 K": 0.166, "600 K": 0.166}}, "run_times": ["r²SCAN+rVV10 relaxation, perturbation theory and Allen–Feldman sums in our DFT code (100 atoms): 864 s on 16 vCPUs (AMD EPYC)."]}